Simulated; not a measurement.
{"formula": "Lu2WO6", "space_group": "P2/c", "property": "point defect", "of": {"defect": "Lu vacancy", "site": ["Lu", "4g", 0.2963, 0.3167, 0.9213]}, "method": {"name": "r²SCAN supercell at one k-point, searched from several starting structures in PBEsol, corrected for its size, and set against HSE06's band edges", "program": "VASP 6.6.1, with our DFT code for the band edges and the permittivity, and pydefect 0.10.1 for the correction"}, "notes": ["The band edges are HSE06's, by our DFT code, 4.7 eV apart. Aligned by the mean electrostatic potential, HSE06's valence-band top lies 0.84 eV below r²SCAN's, and its conduction-band bottom 0.44 eV above r²SCAN's, whose gap is 3.43 eV with the supercell's settings. These values leave out spin–orbit coupling, which narrows the ground state's gap by 0.16 eV. Unless it is said below, a deep level stays put while those edges move, so its depth changes by that edge's shift.", "At a charge of −1 or above, the vacancy's holes can bond the anions around it in many ways. So further starting structures brought those anions together, or moved one towards the empty site. The most promising new structures, if any, were also relaxed in r²SCAN, and count where it finds them clearly lower. A still lower one isn't ruled out.", "Only the nearest neighbours are listed, so longer bonds may be left out.", "The remaining notes are on the crystal's structure and ground state.", "In a wide-gap oxide of Ti, V, Nb, Ta, Mo or W, the gap in r²SCAN is typically 0 to 15% below the measured edge of absorption, by our tests.", "With spin–orbit coupling a gap in r²SCAN is usually too narrow, so it needn't be nearer the real one than the gap without."], "caution": "Some of these results are doubtful; see the notes after them.", "structure": {"cell": {"a": 7.536, "b": 5.258, "c": 11.195, "beta": 104.74}, "sites": [["Lu", "2e", 0, 0.1833, 0.25], ["Lu", "2f", 0.5, 0.2395, 0.25], ["Lu", "4g", 0.2963, 0.3167, 0.9213], ["W", "4g", 0.2213, 0.2438, 0.6132], ["O", "4g", 0.012, 0.142, 0.8863], ["O", "4g", 0.1326, 0.3466, 0.4499], ["O", "4g", 0.2105, 0.4827, 0.2291], ["O", "4g", 0.2894, 0.036, 0.7744], ["O", "4g", 0.3476, 0.0332, 0.0696], ["O", "4g", 0.4396, 0.4588, 0.604]], "relaxed_in": "r²SCAN", "starting_structure": "a measured one from the Crystallography Open Database"}, "values": {"stable_charges": null, "transition_levels": null, "formation_energy_with_fermi_level_at_valence_band_top_eV": null, "formation_energy_with_fermi_level_in_mid_gap_eV": null}, "ground_state": {"method": "r²SCAN", "program": "our DFT code", "energy_above_hull_meV_per_atom": 0, "magnetic_order": "none"}, "notes_on_the_results": {"notes": ["Charges from +3 to −3 were calculated, in a supercell of 72 atoms whose images lie 9.2 Å apart. There, at one mean-value k-point, away from Γ, VASP relaxed 62 defect structures with PBEsol, and then, with r²SCAN, the best at each charge that the defect held. A relaxation stops, often at its first step in the second functional, once it is predicted to gain under 4 meV more in the first or 8 meV in the second, and that gain is counted. One that runs out of steps may have up to 50 meV left. The size correction (after Kumagai and Oba) uses a static permittivity of 16 to 29 by axis. Of three sites it is on the one that is lowest at a charge of −3, by 0.04 and 0.70 eV in PBEsol. Its other charges were started only there, and on another site its levels may differ.", "The defect's levels aren't settled, since r²SCAN puts Lu's 4f levels so high that they make much of the valence-band top, and would take a hole that belongs elsewhere.", "What follows is what came out all the same, and none of it is settled. As the Fermi level rises through the gap, the defect's charge goes from +3 to +2, then +1, then 0, then −3. (+3/+2) lies 0.43 eV above the valence-band top and 4.28 eV below the conduction-band bottom. (+2/+1) lies 1.40 eV above the valence-band top and 3.31 eV below the conduction-band bottom. (+1/0) lies 1.49 eV above the valence-band top and 3.22 eV below the conduction-band bottom. (0/−3) lies 1.73 eV above the valence-band top and 2.98 eV below the conduction-band bottom. It takes more than one electron at once, but there the charge −1 lies 0.09 eV higher and −2 lies 0.05 eV higher with its hole self-trapped (and its self-interaction taken out), so near that a negative U isn't shown.", "At a charge of −3, its 7 nearest O (at first 2.19 to 2.37 Å away) move by up to 0.3 Å outwards. At a charge of 0, with one unpaired electron and 87% of the atoms' spin on two O, its 7 nearest O (at first 2.19 to 2.37 Å away) move by up to 0.4 Å outwards and 0.4 Å inwards, and two O have formed a bond of 1.33 Å. At a charge of +1, one O atom nearby moves 2.3 Å, into the empty site, and then has 2 O at 1.44 to 1.49 Å. At a charge of +2, with one unpaired electron and 70% of the atoms' spin on two O, one O atom nearby moves 2.3 Å, into the empty site, and then has 2 O at 1.33 to 1.38 Å. At a charge of +3, one O atom nearby moves 2.3 Å, into the empty site, and then has 2 O at 1.43 to 1.48 Å, and 5 atoms have between them formed 3 O–O bonds of 1.43 to 1.48 Å.", "Formation energy, not settled: 2.91 eV with the Fermi level in mid-gap (1.47 eV at the valence-band top and −4.16 eV at the conduction-band bottom), under the conditions of growth that favour the defect most, with a chemical potential, counted from the element at 0 K, of −8.47 eV for Lu, in equilibrium with O₂ gas at 1000 K and 1 bar and solid Lu₂W₃O₁₂ from the Materials Project. Under the conditions that favour it least, it costs 3.85 eV more. Where the energy is below zero, the defect would form until it had moved the Fermi level.", "At a charge of 0 the defect can capture an electron from the conduction-band bottom, which frees 2.89 eV. Its luminescence isn't settled, since its levels aren't, so these numbers are only for information. The atoms then move, by 3.0 amu^½ Å in mass-weighted distance, and give 1.32 eV to phonons, so the emission peaks at 1.57 eV. Of that relaxation, 0.33 eV is the correction for the cell's size, mostly for the ions' polarisation beyond it. The motion and its forces are only those within the cell. By the forces that set off that motion, the phonons' mean energy is 86 meV, and so the Huang–Rhys factor is 15. That makes the band 0.79 eV wide at half its height in the cold, and 0.82 eV at 300 K. The two states' parabolas cross 0.47 eV up, which is the classical barrier to capture without light. Any error in HSE06's gap passes into these energies. This capture is at the level (0/−1), 1.82 eV above the valence-band top and 2.89 eV below the conduction-band bottom. That isn't among the levels above, since the state at a charge of −1 misses being stable by 0.09 eV where it comes nearest. In that state, its 7 nearest O (at first 2.19 to 2.37 Å away) move by up to 0.4 Å outwards and 0.2 Å inwards, and two O have formed a bond of 1.48 Å.", "The remaining notes are on the crystal's structure and ground state.", "Learned potentials relaxed some other structures of this formula and put them higher, and DFT didn't calculate them, so one may still be lower.", "The ground state's band edges weren't searched for again with spin–orbit coupling, so its gap with that may be too wide."], "on_the_method": {"known_error": "This sort of defect wasn't checked systematically, but donors' levels deeper than 0.1 eV were 0.4 eV from measured ones on average, and anion vacancies' 0.6 eV; formation energies were 0.5 eV off for Schottky and Frenkel pairs, nearly all in halides, and a like calculation of neutral oxygen vacancies was 0.8 eV off."}}, "run_times": {"this_property": ["Our DFT code, r²SCAN single point (36 atoms, 24 k-points): 49 s on 4 vCPUs (Intel Xeon Platinum 8488C).", "Our DFT code, HSE06 single point with band energies (36 atoms, 12 k-points, bands at 3 k-points): 3.9 min on 16 vCPUs (AMD EPYC).", "Our DFT code, r²SCAN single point with band energies (36 atoms, 50 k-points, bands at 4 k-points): 32 s on 4 vCPUs (Intel Xeon 6975P-C).", "Our DFT code, r²SCAN DFPT Γ-point phonons, permittivity and Born charges with their ground state (36 atoms, 24 k-points, further k-points of its own for the field's response): 1.8 min on 16 vCPUs (AMD EPYC).", "pydefect, finite-size charge corrections, 78 runs: 2 to 7 s each on 4 vCPUs (AMD EPYC), summing to 3.4 min.", "Its runs, timed or not, include those on the perfect crystal, and any on an element, but not those behind its hull of competing phases."]}}